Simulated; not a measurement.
{"kind": "a ferroelectric domain wall in a random alloy", "material": "Al₀.₅₈₃Ga₀.₄₁₇N", "phase": "wurtzite (P6₃mc), whose non-polar parent has flat hexagonal layers. That phase is assumed, and needn't be the stable one, nor switch in practice", "condition": "on its own relaxed lattice", "wall": "180° wall on (10-10), the zigzag inversion boundary IDB*", "method": "Plane-wave PAW DFT at 0 K, with no applied field and no zero-point energy, in the DFT code, whose builds are named with the runs below. The main method is r²SCAN+rVV10, on whose forces the structures were relaxed. The periodic cell has 216 sites and two walls, and is 24 Å long. It holds one random arrangement (number 2), with the guests spread evenly over the planes, and its lattice is the single domain's, relaxed in the host's shape. The wall's energy is the mean of four walls, from two cells in which the domains have changed places, so that the alloy's local preference for either domain cancels. One wall was then put at four places, 2.7 Å apart, which climbing elastic bands join, with the wall held flat, so that all the rows of atoms in one plane reverse together. A wall that moves row by row meets lower barriers. The learned potential PET-MAD proposed starts and steps. It relaxed 6 shaken copies of each single domain, 11 of each place of the wall and several starting paths for each band, and DFT tried the lowest. A copy of a single domain in which a row had reversed wasn't counted, though in a rich alloy one can be lower. The values in r²SCAN, PBEsol, LDA and HSE06 are single points on the main method's structures, stretched as each one's lattice of the pure host is, which tend to agree better than separate relaxations would. In a rich alloy the pure host's stretch leaves the other methods under stress. The DFT code's energies are on a shifted 2×2×1 k-mesh, at a cutoff of 540 eV (510 in HSE06). Its search for lower electronic states was on for each of those points, which were closed shells, without spin.", "numerical_checks": "One arrangement in a small cell is only a sample. Along one series of AlScN the wall's energy strayed from a smooth trend by up to about 20%. Barriers hold only for the cell that is named, since in AlN eight lone defects' effects on one changed by 100% of their mean size, on average, in a cell of twice the area.", "series": ["The 180° wall on (10-10), the zigzag inversion boundary IDB*, in AlN alloyed with Ga, in arrangement 2, changing the share of its Al that is replaced", "The 180° wall on (10-10), the zigzag inversion boundary IDB*, in AlN with about 42% of its Al replaced, in arrangement 2, changing the guests"], "lab_check": "No measured barrier or binding energy was found, nor any directly measured wall energy, so those are unchecked. The main method met five of six marks on walls' structure and gap, which were set beforehand. At GaN's (10-10) wall one domain's Ga layers lie 7.5 pm along c from the other's N layers, against a measured 8 ± 1 (7% less), and the wall expands by 4.7 pm, against 0 ± 4, which is the miss (1.7% of the planes' spacing; Labat et al., doi:10.1021/acsnano.5b03857). That plane is lower than (11-20), as is seen. The gap there is unchanged within 0.4%, where luminescence suggests a fall of 0.55% (arXiv:1607.04036). That met its mark only barely, so small changes of a gap shouldn't be trusted. In GaN with 31% Sc, the steps between facing columns are 2% larger for the metals, and 15% smaller for N, than those imaged in a film that its authors modelled at that share (arXiv:2312.08645).", "wall_energy_mJ_per_m2": {"r²SCAN+rVV10": 296, "r²SCAN": 281, "PBEsol": 284, "LDA": 303, "HSE06": 280}, "mean_barrier_of_the_three_steps_in_both_directions_mJ_per_m2": {"r²SCAN+rVV10": 597, "r²SCAN": 595, "PBEsol": 551, "LDA": 579, "HSE06": 593}, "agreement": "The methods agree on the sign of the wall's energy, and span 8% of the largest value. The methods agree on the sign of the mean barrier to one step of the wall, and span 8% of the largest value.", "frame": "The wall lies in the xy plane, with the domain A above it and B below, and a step moves it upwards, so that B grows. From the non-polar parent, A's cations are shifted against its anions towards +x, and B's towards −x, and at a 90° wall both towards +z as well. A row is a line of atoms along x.", "steps": [{"band": 1, "cations_in_the_rows_that_reverse": {"Ga": 5, "Al": 7}, "barrier_upwards_and_downwards_eV": {"r²SCAN+rVV10": [3.464, 3.485], "r²SCAN": [3.463, 3.486], "PBEsol": [3.222, 3.237], "LDA": [3.338, 3.351], "HSE06": [3.445, 3.469]}}, {"band": 2, "cations_in_the_rows_that_reverse": {"Al": 7, "Ga": 5}, "barrier_upwards_and_downwards_eV": {"r²SCAN+rVV10": [3.555, 3.562], "r²SCAN": [3.554, 3.559], "PBEsol": [3.301, 3.307], "LDA": [3.417, 3.414], "HSE06": [3.528, 3.529]}}, {"band": 3, "cations_in_the_rows_that_reverse": {"Ga": 5, "Al": 7}, "barrier_upwards_and_downwards_eV": {"r²SCAN+rVV10": [3.618, 3.595], "r²SCAN": [3.616, 3.596], "PBEsol": [3.349, 3.325], "LDA": [3.455, 3.444], "HSE06": [3.584, 3.571]}}], "in_r²SCAN+rVV10": {"lattice_Å": {"a": 3.132, "c": 5.066}, "shift_between_the_domains_as_a_share_of_the_pure_host's": 1.043, "wall's_area_in_the_cell_Å2": 95.2, "pure_host's_wall_energy_mJ_per_m2": 257, "bonds_and_charges": {"about": "An ion's neighbours are the counter-ions within 1.27 times the mean of its three shortest bonds.", "in_a_single_domain": {"Ga": {"ions_by_number_of_neighbours": {"4": 45}, "shortest_mean_longest_bond_Å": [1.926, 1.943, 1.96], "least_and_most_Bader_charge": [1.65, 1.67]}, "N": {"least_and_most_Bader_charge": [-2.49, -1.68]}, "Al": {"ions_by_number_of_neighbours": {"4": 63}, "shortest_mean_longest_bond_Å": [1.874, 1.891, 1.915], "least_and_most_Bader_charge": [2.5, 2.5]}}, "within_2.9_Å_of_the_walls": {"Ga": {"ions_by_number_of_neighbours": {"4": 20}, "shortest_mean_longest_bond_Å": [1.914, 1.939, 1.999], "least_and_most_Bader_charge": [1.65, 1.68]}, "N": {"least_and_most_Bader_charge": [-2.49, -1.87]}, "Al": {"ions_by_number_of_neighbours": {"4": 28}, "shortest_mean_longest_bond_Å": [1.863, 1.883, 1.927], "least_and_most_Bader_charge": [2.5, 2.5]}}}}, "gap_on_the_k-mesh,_which_misses_Γ,_in_a_single_domain_and_with_the_walls_eV": {"r²SCAN+rVV10": [4.48, 4.42], "HSE06": [5.33, 5.27]}, "structure_in_r²SCAN+rVV10": {"about": "The atoms within 2.9 Å of the plane where the domains were joined, in Å.", "cell": [[10.133, 0.0, 0.0], [0.0, 9.397, 0.0], [0.007, 1.561, 24.487]], "atoms": ["Ga -0.361 6.256 -1.832", "N 2.757 6.224 -1.855", "Al -0.360 0.014 -1.818", "N 2.818 0.045 -1.812", "Al -0.349 3.120 -1.820", "N 2.808 3.125 -1.789", "Ga 4.706 6.255 -1.821", "N 7.827 6.221 -1.856", "Al 4.706 0.014 -1.797", "N 7.891 0.010 -1.869", "Al 4.696 3.120 -1.807", "N 7.903 3.165 -1.806", "Ga 2.189 7.832 -0.965", "N 0.195 7.863 -0.934", "Al 2.179 1.578 -0.943", "N 0.256 1.565 -0.961", "Al 2.192 4.682 -0.951", "N 0.287 4.661 -0.982", "Ga 7.261 7.830 -0.970", "N 5.267 7.860 -0.923", "Ga 7.263 1.573 -0.946", "N 5.272 1.572 -0.926", "Al 7.249 4.689 -0.952", "N 5.340 4.654 -0.967", "Al 0.322 7.840 0.945", "N 2.222 7.831 0.967", "Al 0.329 1.561 0.934", "N 2.244 1.603 0.943", "Ga 0.330 4.686 0.956", "N 2.323 4.657 0.928", "Al 5.416 7.840 0.947", "N 7.324 7.862 0.969", "Al 5.408 1.566 0.957", "N 7.319 1.565 1.004", "Ga 5.393 4.681 0.966", "N 7.386 4.666 0.925", "Ga 2.886 9.410 1.821", "N -0.292 9.402 1.776", "Al 2.890 3.122 1.824", "N -0.311 3.088 1.812", "Ga 2.875 6.256 1.838", "N -0.228 6.295 1.853", "Al 7.951 9.400 1.820", "N 4.819 9.395 1.785", "Al 7.937 3.128 1.828", "N 4.779 3.087 1.858", "Ga 7.959 6.263 1.830", "N 4.816 6.301 1.818"]}, "run_times": ["r²SCAN+rVV10 relaxation of the unit cell, with starts or steps proposed by the learned potential PET-MAD, and its Berry phases (4 atoms): 26 s on 8 vCPUs (AMD EPYC).", "r²SCAN+rVV10 relaxations and elastic bands of a clean wall in the DFT code, with starts or steps proposed by the learned potential PET-MAD (36 atoms): 259 s on 8 vCPUs (AMD EPYC).", "r²SCAN+rVV10 single points, with a search for lower electronic states (36 atoms): 39 s on 8 vCPUs (AMD EPYC).", "r²SCAN+rVV10 relaxations of the alloy's two single domains, in the DFT code, with starts or steps proposed by the learned potential PET-MAD (216 atoms): 218 s on 16 vCPUs (AMD EPYC).", "r²SCAN+rVV10 relaxations of the alloy with the wall at one place, in the DFT code, with starts or steps proposed by the learned potential PET-MAD, 5 runs (216 atoms): 169 to 233 s each on 16 vCPUs (AMD EPYC).", "r²SCAN+rVV10 elastic bands of one step of the wall, in the DFT code, with starts or steps proposed by the learned potential PET-MAD, 3 runs (216 atoms): 779 to 992 s each on 16 vCPUs (AMD EPYC).", "r²SCAN+rVV10 single points, with a search for lower electronic states (216 atoms): 467 s on 16 vCPUs (AMD EPYC).", "r²SCAN relaxation of the unit cell, with starts or steps proposed by the learned potential PET-MAD, and its Berry phases (4 atoms): 22 s on 8 vCPUs (AMD EPYC).", "r²SCAN single points, with a search for lower electronic states (216 atoms): 323 s on 16 vCPUs (AMD EPYC).", "PBEsol relaxation of the unit cell, with starts or steps proposed by the learned potential PET-MAD, and its Berry phases (4 atoms): 20 s on 8 vCPUs (AMD EPYC).", "PBEsol single points, with a search for lower electronic states (216 atoms): 228 s on 16 vCPUs (AMD EPYC).", "LDA relaxation of the unit cell, with starts or steps proposed by the learned potential PET-MAD, and its Berry phases (4 atoms): 17 s on 8 vCPUs (AMD EPYC).", "LDA single points, with a search for lower electronic states (216 atoms): 210 s on 16 vCPUs (AMD EPYC).", "HSE06 relaxation of the unit cell, with starts or steps proposed by the learned potential PET-MAD (4 atoms): 19 s on 8 vCPUs (AMD EPYC).", "HSE06 single points, with a search for lower electronic states (216 atoms): 147 s on one H200."]}